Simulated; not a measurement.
{"material": "amorphous Hf₇₅Si₉Zr₉Ta₇ oxide", "family": "optical oxide films and glasses", "design": {"base": "Hf", "second": "Zr", "second_percent": 9, "third": "Ta", "third_percent": 7, "fourth": "Si", "fourth_percent": 9}, "nominal_atomic_percent": {"Hf": 24.71, "O": 67.05, "Si": 2.97, "Ta": 2.31, "Zr": 2.97}, "method": "One cell of this glass, which learned potentials quenched from the melt and DFT then relaxed. One cell's values scatter about the glass's. Springs kept the hot anions from pairing. So fast a quench leaves more disorder than a real glass has, and the composition may really crystallise or unmix. VASP then calculated the cells in r²SCAN+rVV10 at one k-point, without spin. A cell counts as relaxed if no force is over 0.15 eV/Å. A learned potential proposes how the ions follow a strain or a field, and directions in which it slides are pinned. That can leave one cell's modulus a fifth too high. The moduli are Voigt's averages, an upper bound. Neighbours are counted within 1.32 times the cation's usual distance to its three nearest anions, and their means are over the cations. The mean bond length averages each kind of bond's median. The formation energy is from the elements' crystals and molecules, whose runs had their own cutoff and k-meshes, with no correction. The electrons' responses are plain r²SCAN's. The spectrum is of independent electrons on a finer mesh, with the empty bands raised by HSE06's shift. Tauc's line is fitted where α is 30,000 to 200,000 per cm, and no gap is given where it ends well below the cells' lowest transitions. The index is at 633 nm, from ε∞ in a finite field, with that spectrum's dispersion.", "check_against_measurements": {"summary": "Against measurements on dense films and bulk glasses of oxides and oxynitrides, this method's mean error, and its root-mean-square error in a change, were: density 1% low and 5% (45 cases); Young's modulus 18% low and 21% (29 cases); index 1% high and 3% (34 cases); dielectric constant κ 3% low and 37% (76 cases); Tauc gap 13% low and 23% (31 cases, and 1 with no value). Over amorphous materials of all sorts, they were 1% high and 2% for 50 bond lengths, and 1% high and 13% for 53 coordination numbers. No formation energy or thermal conductivity was compared.", "properties": {"density": {"bar": "met", "least_change_taken_as_resolved": "12%"}, "Young's modulus": {"bar": "missed, with an error in a change of 21% (23% among films), against a bar of 11% and 64% for predicting no change", "least_change_taken_as_resolved": "26%"}, "refractive index": {"bar": "missed, with an error in a change of 4.1% among films, against a bar of 3.5% and 19% for predicting no change", "least_change_taken_as_resolved": "7%"}, "dielectric constant κ": {"bar": "missed, with an error in a change of 37% (45% among films), against a bar of 15% and 90% for predicting no change", "least_change_taken_as_resolved": "57%"}, "Tauc gap": {"bar": "missed, with an error in a change of 23%, against a bar of 9% and 39% for predicting no change", "least_change_taken_as_resolved": "26%"}, "mean bond length": {"bar": "missed, with an error in a change of 2.7% among films, against a bar of 2% and 22% for predicting no change", "least_change_taken_as_resolved": "4%"}, "mean coordination number": {"bar": "missed, with an error in a change of 13% (15% among films), against a bar of 10% and 69% for predicting no change", "least_change_taken_as_resolved": "17%"}}}, "atoms_in_the_cell": {"Hf": 25, "O": 67, "Si": 3, "Ta": 2, "Zr": 3}, "density_g_per_cm3": 8.577, "youngs_modulus_gpa": 156.797, "mean_coordination": 6.303, "mean_bond_length_angstrom": 2.078, "formation_energy_ev_per_atom": -3.608, "static_dielectric_constant": 20.39, "refractive_index": 2.083, "tauc_gap_ev": 5.253, "bulk_modulus_gpa": 141.479, "shear_modulus_gpa": 59.606, "electronic_dielectric_constant": 4.209, "hse06_gap_between_levels_at_gamma_ev": 4.983, "failures": [], "structure_from_the_learned_potential": {"cubic_cell_side_angstrom": 10.681, "positions_angstrom": {"Hf": [[10.485, 8.887, 9.643], [9.148, 6.528, 6.318], [9.492, 4.009, 8.673], [8.507, 1.033, 7.541], [2.418, 5.377, 9.926], [6.687, 4.298, 6.577], [3.544, 5.138, 6.401], [2.951, 4.944, 2.924], [8.43, 9.626, 5.268], [5.113, 7.047, 2.025], [8.257, 5.539, 3.318], [5.268, 2.56, 9.133], [0.889, 7.235, 3.986], [10.331, 6.366, 1.001], [2.938, 2.403, 0.645], [7.523, 4.382, 0.652], [5.135, 10.406, 1.087], [5.153, 10.323, 6.657], [3.374, 9.1, 4.116], [1.441, 2.34, 7.98], [8.616, 0.944, 0.018], [0.487, 4.137, 5.272], [2.77, 10.228, 8.982], [0.932, 9.467, 6.423], [8.058, 8.761, 1.566]], "O": [[3.442, 6.182, 8.237], [4.573, 9.181, 2.569], [1.535, 8.932, 2.931], [2.086, 3.849, 6.817], [1.949, 5.597, 4.964], [2.809, 2.111, 4.781], [1.847, 0.427, 7.355], [8.939, 7.789, 10.533], [7.952, 9.471, 3.402], [4.572, 0.389, 4.911], [7.505, 7.844, 5.868], [10.128, 8.24, 5.364], [3.855, 6.793, 0.089], [9.476, 7.378, 2.53], [0.509, 2.116, 5.794], [7.122, 10.281, 6.827], [6.401, 4.062, 9.808], [0.843, 1.799, 0.897], [3.759, 2.855, 2.513], [9.811, 9.94, 0.937], [10.236, 4.914, 6.937], [1.197, 3.7, 3.412], [5.456, 6.133, 6.22], [9.351, 10.488, 9.129], [7.787, 5.361, 5.278], [6.702, 7.331, 9.14], [4.579, 0.973, 7.976], [10.175, 2.103, 8.273], [2.128, 4.298, 1.002], [2.097, 8.083, 5.448], [1.206, 6.218, 2.299], [6.332, 2.913, 5.05], [3.511, 7.035, 3.387], [4.914, 3.791, 7.324], [4.062, 8.997, 7.754], [7.324, 6.216, 1.501], [1.91, 10.476, 4.934], [6.177, 8.427, 0.913], [1.462, 9.718, 10.496], [5.052, 8.562, 5.312], [7.196, 3.885, 2.624], [8.791, 1.649, 2.125], [7.192, 10.61, 0.879], [9.372, 7.601, 8.153], [0.88, 6.86, 10.206], [6.406, 6.86, 3.721], [8.915, 2.998, 10.553], [6.016, 1.44, 2.992], [9.274, 3.417, 4.071], [7.26, 1.338, 9.16], [4.878, 1.628, 0.181], [8.913, 5.512, 10.053], [2.374, 1.448, 9.547], [10.084, 5.851, 4.529], [0.552, 1.127, 3.336], [3.6, 3.654, 9.706], [7.964, 5.601, 7.855], [8.252, 1.029, 5.081], [0.816, 4.127, 9.195], [4.317, 9.521, 10.166], [4.16, 4.246, 4.614], [3.06, 0.434, 1.581], [8.046, 3.044, 7.339], [4.652, 5.172, 1.93], [1.297, 8.792, 8.234], [9.838, 10.413, 6.554], [9.537, 4.706, 1.786]], "Si": [[8.248, 6.819, 9.137], [1.425, 1.328, 4.695], [6.069, 7.294, 5.257]], "Ta": [[7.72, 2.156, 3.662], [4.59, 2.325, 4.123]], "Zr": [[10.509, 2.902, 2.213], [4.742, 7.64, 9.224], [1.142, 10.497, 1.694]]}}, "structure_relaxed_by_dft": {"cubic_cell_side_angstrom": 10.658, "positions_angstrom": {"Hf": [[10.474, 8.862, 9.629], [9.143, 6.506, 6.312], [9.465, 3.994, 8.667], [8.497, 1.027, 7.522], [2.417, 5.367, 9.898], [6.672, 4.3, 6.585], [3.52, 5.142, 6.387], [2.939, 4.934, 2.917], [8.42, 9.601, 5.263], [5.089, 7.029, 2.004], [8.221, 5.551, 3.321], [5.265, 2.55, 9.105], [0.885, 7.22, 3.976], [10.309, 6.346, 1.0], [2.931, 2.402, 0.643], [7.489, 4.384, 0.658], [5.134, 10.396, 1.099], [5.139, 10.293, 6.638], [3.369, 9.088, 4.104], [1.435, 2.331, 7.95], [8.612, 0.938, 0.011], [0.47, 4.124, 5.252], [2.768, 10.218, 8.959], [0.94, 9.44, 6.409], [8.038, 8.734, 1.557]], "O": [[3.425, 6.167, 8.23], [4.564, 9.145, 2.556], [1.534, 8.899, 2.92], [2.077, 3.847, 6.797], [1.93, 5.588, 4.948], [2.795, 2.123, 4.78], [1.866, 0.425, 7.318], [8.91, 7.774, 10.506], [7.934, 9.45, 3.398], [4.55, 0.381, 4.891], [7.504, 7.816, 5.855], [10.116, 8.216, 5.355], [3.834, 6.79, 0.102], [9.46, 7.365, 2.524], [0.495, 2.104, 5.792], [7.104, 10.252, 6.813], [6.419, 4.062, 9.743], [0.84, 1.788, 0.883], [3.741, 2.849, 2.506], [9.794, 9.905, 0.94], [10.214, 4.888, 6.926], [1.203, 3.683, 3.403], [5.442, 6.123, 6.213], [9.338, 10.457, 9.104], [7.772, 5.336, 5.275], [6.691, 7.326, 9.108], [4.571, 0.962, 7.965], [10.151, 2.092, 8.272], [2.097, 4.287, 0.993], [2.111, 8.06, 5.438], [1.2, 6.19, 2.297], [6.322, 2.911, 5.043], [3.507, 7.005, 3.383], [4.885, 3.771, 7.3], [4.055, 8.969, 7.73], [7.303, 6.23, 1.492], [1.893, 10.449, 4.905], [6.149, 8.415, 0.888], [1.467, 9.713, 10.475], [5.058, 8.552, 5.285], [7.185, 3.885, 2.639], [8.766, 1.64, 2.122], [7.186, 10.58, 0.873], [9.37, 7.576, 8.139], [0.874, 6.851, 10.181], [6.395, 6.835, 3.71], [8.892, 2.996, 10.552], [6.001, 1.43, 2.979], [9.274, 3.391, 4.073], [7.246, 1.336, 9.149], [4.871, 1.631, 0.185], [8.89, 5.501, 10.042], [2.37, 1.456, 9.52], [10.048, 5.835, 4.509], [0.538, 1.133, 3.324], [3.606, 3.653, 9.701], [7.954, 5.588, 7.844], [8.237, 1.029, 5.096], [0.813, 4.124, 9.17], [4.307, 9.524, 10.145], [4.152, 4.247, 4.604], [3.061, 0.432, 1.599], [8.025, 3.032, 7.329], [4.642, 5.144, 1.897], [1.299, 8.778, 8.222], [9.829, 10.391, 6.537], [9.494, 4.697, 1.783]], "Si": [[8.232, 6.811, 9.122], [1.415, 1.329, 4.685], [6.064, 7.276, 5.247]], "Ta": [[7.708, 2.153, 3.666], [4.577, 2.324, 4.117]], "Zr": [[10.481, 2.9, 2.195], [4.737, 7.646, 9.219], [1.138, 10.469, 1.691]]}}, "run_times": ["melt and quench on the learned potential PET-MAD-S 1.6 (with VASP's single points, to correct its pressure), 6 runs (97 to 101 atoms): 3,054 to 8,871 s each on 4 vCPUs (AMD EPYC, Intel Xeon).", "r²SCAN+rVV10 relaxation in VASP, 6 runs (97 to 101 atoms): 237 to 533 s each on 16 vCPUs (AMD EPYC, Intel Xeon).", "r²SCAN response to a field in VASP, 4 runs (97 to 100 atoms): 879 to 2,095 s each on 16 vCPUs (AMD EPYC).", "r²SCAN+rVV10 force constants in VASP, 4 runs (97 to 100 atoms): 489 to 1,991 s each on 16 vCPUs (AMD EPYC, Intel Xeon).", "r²SCAN+rVV10 elastic constants in VASP, 6 runs (97 to 101 atoms): 714 to 1,346 s each on 16 vCPUs (AMD EPYC, Intel Xeon).", "HSE06 levels in VASP, 4 runs (97 to 100 atoms): 195 to 308 s each on 16 vCPUs (AMD EPYC, Intel Xeon).", "r²SCAN optical spectrum in VASP, 4 runs (97 to 100 atoms): 446 to 883 s each on 16 vCPUs (AMD EPYC, Intel Xeon)."]}